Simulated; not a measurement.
{"formula": "LaTi2Al20", "space_group": "Fd-3m", "property": "relaxed structure and ground state", "method": {"name": "r²SCAN0", "program": "dft", "in_general": "The crystal is relaxed with density functional theory in a plane-wave PAW code, using r²SCAN0, a hybrid of r²SCAN with a quarter of exact exchange, with spin. DFT starts from a learned potential's guess (PET-MAD or PET-OMat) where that lies near the starting structure, and from the starting structure too where the guess goes far. A few collinear magnetic orders are tried wherever a moment survives, and the relaxation keeps the starting symmetry unless such an order lowers it. All this is at 0 K, for perfectly ordered crystals, without zero-point energy, spin–orbit coupling, a Hubbard U or long-range dispersion forces. Here r²SCAN relaxes each crystal first and searches its magnetic orders. r²SCAN0 then relaxes it again on a coarser k-mesh, and its energy is corrected to the usual mesh by the change that r²SCAN shows between the two. In HSE06, where we tested it, that leaves an error of about 2 meV per atom in an insulator, and up to 20 in a metal. Where both functionals give a crystal no moments and a gap of over 0.15 eV, and r²SCAN shows that the coarser mesh displaces its structure, that is corrected in the same way."}, "notes": ["r²SCAN0 began from r²SCAN's result, and ran on a coarser k-mesh. Its energy is corrected to the usual mesh by the change that r²SCAN shows between the two, which in a metal leaves it uncertain by 5 to 20 meV per atom."], "values": {"volume_Å3_per_atom": 16.97, "density_g_per_cm3": 3.29, "band_gap_eV": 0.0, "magnetic_order": "none"}, "structure": {"origin_choice": 2, "cell": {"a": 14.616}, "sites": [["La", "8a", 0.125, 0.125, 0.125], ["Ti", "16d", 0.5, 0.5, 0.5], ["Al", "16c", 0, 0, 0], ["Al", "48f", 0.4882, 0.125, 0.125], ["Al", "96g", 0.059, 0.059, 0.3259]], "relaxed_in": "r²SCAN0", "starting_structure": "a measured one from the Crystallography Open Database", "before_relaxation": {"space_group": "Fd-3m", "origin_choice": 2, "cell": {"a": 14.771}, "sites": [["La", "8a", 0.125, 0.125, 0.125], ["Ti", "16d", 0.5, 0.5, 0.5], ["Al", "16c", 0, 0, 0], ["Al", "48f", 0.4871, 0.125, 0.125], ["Al", "96g", 0.0591, 0.0591, 0.3256]]}}, "measured": ["Measured at 298 K: a = 14.771 Å (Kangas et al., Journal of Solid State Chemistry, 2012; COD 1562862). The relaxed volume is 3.1% smaller. In the measured cell, the relaxed fractional coordinates put every atom within 0.02 Å of its measured place."], "notes_on_the_results": {"notes": ["Relaxed LaTi₂Al₂₀: space group Fd-3m, 46 atoms in the primitive cell, 16.97 Å³ per atom, 3.29 g/cm³", "Neighbours: La has 16 Al (4 at 3.16 and 12 at 3.24 Å). Ti has 12 Al (6 at 2.59 and 6 at 2.82 Å) [icosahedron]. Al1 has 12 Al at 3.13 Å and 2 La at 3.16 Å. Al2 has 2 Ti at 2.59 Å and 10 Al (2 at 2.74, 4 at 2.83 and 4 at 2.87 Å). Al3 has 10 Al at 2.73 to 3.13 Å, 1 Ti at 2.82 Å and 1 La at 3.24 Å.", "Formation energy: −0.288 eV per atom, from double hcp La (space group P6_3/mmc), ω-Ti (space group P6/mmm; r²SCAN0 puts this form 25 meV per atom lower than hcp Ti) and fcc Al (space group Fm-3m).", "Magnetism: no moments. No lower state with moments came from a search in r²SCAN, or from a start with high spins in r²SCAN0.", "r²SCAN had relaxed the crystal to 17.10 Å³ per atom.", "Band gap (r²SCAN0): none, so it is a metal."]}, "run_times": {"this_calculation": ["The learned potential PET-MAD, first guess at the structure, which DFT may not use (46 atoms): 7 s on 4 vCPUs (AMD EPYC).", "r²SCAN single point, 2 runs (46 atoms, 16 k-points): 12 s and 18 s (spin-polarised) on 4 vCPUs.", "r²SCAN single point, 2 runs (46 atoms, 5×5×5 k-mesh): 9 to 19 s each on 16 vCPUs.", "r²SCAN relaxation (46 atoms, 4×4×4 k-mesh, 4 steps): 13 s on 16 vCPUs (AMD EPYC).", "r²SCAN0 single point, 3 runs (46 atoms, 16 k-points): from 4.0 min to 14 min (spin-polarised) on 16 vCPUs, summing to 25 min.", "r²SCAN0 relaxation (46 atoms, 16 k-points, 4 steps): 11 min on 16 vCPUs (Intel Xeon).", "Together these used 9.8 vCPU-hours."]}}